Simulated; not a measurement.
{"formula": "Li4PbO4", "space_group": "Cmcm", "property": "surface energy and band edges", "of": {"face": "(1 1 0)", "termination": "Li, with 2 Li at 0.23 Å beneath it as cut"}, "method": {"name": "r²SCAN on a slab, with HSE06 for the band edges that are marked so", "program": "dft", "known_error": "In our tests on ten faces, ionisation energies were on average 0.4 eV off in HSE06 and 0.8 in r²SCAN, and up to 1.1 and 1.7 too low (MgO), and seven faces' affinities 0.3 and 0.4 eV off on average, and up to 0.9 and 1.2; the surface energy is untested."}, "notes": ["The cut breaks 16.7 Li–O (1.97 to 2.04 Å) bonds per nm², for the two new faces together.", "The slab is bare and stoichiometric. A learned potential (PET-OMat) chose its cut and starting positions, from which r²SCAN relaxed it, with its middle held. A reconstruction may have been missed.", "The remaining notes are on the crystal's structure and ground state.", "The gap in r²SCAN is typically 20 to 30% too narrow, by our tests."], "structure": {"cell": {"a": 8.325, "b": 7.177, "c": 6.54}, "sites": [["Li", "8e", 0.1537, 0, 0], ["Li", "8g", 0.146, 0.2569, 0.25], ["Pb", "4c", 0, 0.6434, 0.25], ["O", "8f", 0, 0.2071, 0.0219], ["O", "8g", 0.2245, 0.5155, 0.25]], "relaxed_in": "r²SCAN", "starting_structure": "a measured one from the Crystallography Open Database", "slab": {"atoms": 54, "thickness_A": 16.3, "surface_cell": {"a": 5.5, "b": 6.54, "gamma": 90.0}}}, "values": {"surface_energy_J_per_m2": 0.52, "ionisation_energy_eV": 5.37, "electron_affinity_eV": 3.42, "ionisation_energy_hse06_eV": 6.08, "electron_affinity_hse06_eV": 3.08, "gap_at_face_eV": 1.95, "tensile_surface_stress_averaged_over_directions_N_per_m": 0.6, "outer_atoms_move_out_from_slab_middle_A": {"Li": -0.08}}, "ground_state": {"method": "r²SCAN", "program": "dft", "energy_above_hull_meV_per_atom": 0, "magnetic_order": "none"}, "notes_on_the_results": {"notes": ["The values leave out spin–orbit coupling, which takes the crystal's gap from 1.95 to 1.96 eV, and can move both band edges."]}, "run_times": {"this_property": ["The learned potential PET-OMat, first guess at the structure, which DFT may not use (18 atoms): 8 s on 4 vCPUs (AMD EPYC).", "The learned potential PET-OMat, screening and relaxations of candidate slabs, 3 runs (at most 128 atoms): from 2.5 min (1 face) to 6.7 min (13 faces) on 16 vCPUs (Intel Xeon), summing to 12 min.", "r²SCAN relaxation in a fixed cell, 6 runs (cell with vacuum): from 10 s (36 atoms, 9 k-points, 4 steps) to 44 s (108 atoms, 6 k-points, 7 steps) on 16 vCPUs, summing to 2.3 min.", "r²SCAN single point, 8 runs (cell with vacuum): from 7 s (54 atoms, 6 k-points) to 36 s (108 atoms, 8 k-points) on 16 vCPUs (Intel Xeon), summing to 2.7 min.", "r²SCAN single point, 4 runs: from 11 s (18 atoms, 72 k-points) to 25 s (36 atoms, 6 k-points, cell with vacuum) on 4 vCPUs (Intel Xeon), summing to 65 s.", "r²SCAN single point with band energies, 3 runs (cell with vacuum): from 34 s (54 atoms, 16 k-points, bands at 22 k-points) to 63 s (108 atoms, 8 k-points, bands at 22 k-points) on 16 vCPUs (Intel Xeon), summing to 2.6 min.", "r²SCAN single point with band energies, 2 runs (18 atoms, bands at 1 k-point): 8 s (48 k-points) and 10 s (64 k-points) on 4 vCPUs (Intel Xeon).", "HSE06 single point (18 atoms, 64 k-points): 15 s on 16 vCPUs (AMD EPYC).", "HSE06 single point, 3 runs (cell with vacuum): from 32 s (36 atoms, 6 k-points) to 61 s (72 atoms, 3 k-points) on 16 vCPUs, summing to 2.2 min.", "Together these used 5.9 vCPU-hours.", "These runs were for 3 cuts of its faces together."]}}